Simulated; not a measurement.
{"formula": "TlMnAs3S6", "space_group": "P31c", "property": "Bader charges", "method": {"name": "r²SCAN, with Bader's analysis of the density", "program": "our DFT code", "known_error": "In our tests on over 100 crystals, our DFT code's and VASP's mean charges of an element differed by 0.01 e in the median, and by about 0.3 e at most, in perchlorates, where our DFT code's match a calculation with all the electrons."}, "notes": ["Sites are numbered by element in the order of the structure's list, and are given only where an element's atoms differ by 0.05 e or more.", "A Bader charge is not an oxidation state: in a salt it's usually smaller, and in an alloy it also counts how the atoms share the space.", "Our own script averages the atoms' charges, and gives any maximum of the density on a bond between two like atoms of a non-metal or metalloid to those atoms.", "The values leave out spin–orbit coupling.", "The remaining notes are on the crystal's structure and ground state.", "r²SCAN can choose the wrong magnetic order, or give one to a crystal that really has none."], "caution": "The crystal's structure or ground state is in some doubt; see the notes after the results.", "structure": {"cell": {"a": 9.848, "c": 6.467}, "sites": [["Tl", "2b", "1/3", "2/3", 0], ["Mn", "2a", 0, 0, 0.2302], ["As", "6c", 0.0784, 0.3686, 0.4336], ["S", "6c", 0.0344, 0.4966, 0.7033], ["S", "6c", 0.1163, 0.2402, 0.9823]], "relaxed_in": "r²SCAN", "starting_structure": "a measured one from the Crystallography Open Database"}, "values": {"mean_charges_e": {"Tl": 0.68, "Mn": 1.27, "As": 0.86, "S": -0.75}, "charges_of_unlike_sites_e": {"S1": -0.64, "S2": -0.87}, "mean_basin_volumes_Å3": {"Tl": 30.3, "Mn": 11.6, "As": 21.6, "S": 27.4}}, "ground_state": {"method": "r²SCAN", "program": "our DFT code", "energy_above_hull_meV_per_atom": 4, "magnetic_order": "antiferromagnetic"}, "notes_on_the_results": {"notes": ["The remaining notes are on the crystal's structure and ground state.", "Without a U, the gap in r²SCAN of a compound with moments on an open d shell can be several times too narrow."]}, "run_times": {"this_property": ["Our DFT code, r²SCAN single point with Bader charges (44 atoms, 40 k-points, spin-polarised): 4.2 min on 16 vCPUs (AMD EPYC)."]}}